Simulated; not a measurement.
{"formula": "Ga3O3(PO4)", "space_group": "R3m", "property": "barrier to an ion's migration", "of": {"ion": "Ga", "charge": 3, "mechanism": "vacancy", "path": "the easiest"}, "method": {"name": "r²SCAN in a supercell, on paths from nudged elastic bands in the learned potential PET-MAD", "program": "The DFT code, with UPET 0.3.1 and ASE 3.30 for the paths", "known_error": ""}, "notes": ["The barrier is the least energy, above the lowest form of one isolated vacancy, at which the hops that were found join into an endless path. The energy to make the vacancy, its binding to other defects, and zero-point motion are left out.", "The potential's own figures come from structures that the learned potential PET-MAD relaxed and DFT didn't. The potential was trained on r²SCAN, and has no notion of charge.", "Within one search, any second potential only recalculates the energies, with no atom moved, and its figures aren't given here.", "The search follows a limited number of forms and hops, and can miss a lower path.", "Fixed settings of the search for hops, unless a run says otherwise: BFGS relaxes the defect's forms to 0.015 eV/Å or for 150 steps, whichever comes first. Each hop is first relaxed halfway along, in up to 5 of the roomiest ways past the atoms in between. Only hops that may bear on a barrier, and a few more, get a band, by one of those ways. Another way gets one only if its middle lies below that band's top, so a lower way can be missed. A band starts with 5 to 9 images between its ends, and has springs of 1 eV/Å² and the improved tangent. FIRE moves it to 0.3 eV/Å or for 25 steps, and then, with its top image climbing and looser limits for the others, to 0.04 eV/Å or for 80 steps. A band that passes a resting place is split there. A top image that hasn't settled is then moved on its own, by BFGS. A hop is given up if its ends relax to other places, if over 0.12 eV/Å is left on its top image, or if an atom jumps over 2.2 Å between images. In a larger cell BFGS relaxes each form and saddle to 0.01 eV/Å or for 110 steps, with a saddle kept from moving along its unstable mode, or along its band if none is found. It counts as lost there if its fastest atom's distance to one of its 4 nearest neighbours changes by over 0.3 Å. Any band still running 120 minutes into the search is stopped, and so is any relaxation at 180 minutes.", "Fixed settings of the denser bands in PET-MAD: up to 12 hops that still have no saddle, and may decide the easiest path or the barrier that was asked for, get such bands from two starts, and keep the lower. Those have 7 to 35 images between their ends, whatever number the run has set, and springs of 5 eV/Å². FIRE moves them whole for up to 250 steps, and only then do their top images climb, by BFGS. They are given up 220 minutes into the search, and in this potential the search's other two limits on time are 180 minutes longer than usual.", "Fixed settings of DFT's correction of a hop: it takes up to 10 quasi-Newton steps, which start from the potential's force constants and move no atom over 0.2 Å. They end once the next is predicted to change the energy by under 0.02 eV, or 0.06 after the last that is allowed, and that change is added. A saddle whose first forces reach 0.15 eV/Å (rms) is also tested by a step off it, if any step is left.", "The remaining notes are on the crystal's structure and ground state.", "The gap in r²SCAN is typically 20 to 30% too narrow, by our tests."], "caution": "Some of these results are doubtful; see the notes after them.", "values": {"barrier_eV": 0.72, "path_crosses_the_crystal": "in all three directions", "hops_calculated_in_DFT": [{"between": "two Ga sites", "length_Å": 3.32, "saddle_above_the_lowest_form_eV": 0.72}], "neighbours_of_the_moving_ion": {"at_the_limiting_saddle": "3 O at 1.73 to 1.87 Å", "nearest_other_atom_there": "O at 2.40 Å", "nearest_O_there_had_they_not_moved": "1.42 to 1.93 Å", "nearest_O_when_it_is_on_its_lattice_site": "5 at 1.86 to 2.14 Å"}, "by_the_learned_potential_alone": {"barrier_without_size_correction_eV": null, "energies_along_the_limiting_hop_without_size_correction_eV": [0.0, 0.19, 0.92, 0.62, 0.53, 0.78, 0.41, 0.25, 0.14, 0.0], "limiting_hop_bows_by_Å": 0.7}}, "structure": {"cell": {"a": 7.904, "c": 6.739}, "sites": [["Ga", "9b", 0.1299, 0.8701, 0], ["P", "3a", 0, 0, 0.5894], ["O", "3a", 0, 0, 0.8238], ["O", "9b", 0.207, 0.793, 0.772], ["O", "9b", 0.2265, 0.7735, 0.1965]], "relaxed_in": "r²SCAN", "starting_structure": "a measured one from the Crystallography Open Database"}, "ground_state": {"method": "r²SCAN", "program": "dft", "energy_above_hull_meV_per_atom": 0, "magnetic_order": "none"}, "notes_on_the_results": {"notes": ["The supercell has 88 atoms and repeats every 10.2 Å, with the crystal's lattice held. The vacancy is made by removing Ga³⁺, against a uniform background charge, so no polaron goes with it. A real vacancy may take a lower charge than that.", "The barrier isn't corrected for the strain between the defect and its periodic copies, which is often worth 0.1 eV. The potential's correction, from a cell of 264 atoms (13.5 Å), wasn't applied, since its energies shift there against each other by up to 0.27 eV, which is more than strain would explain, so the cell's size may matter more than usual. With the larger cell's energies, the potential's own barrier would go from 0.92 to 0.65 eV. No elastic band was run there, and its forms and saddles were only relaxed again, so one of them may have turned into another. By a sum over point charges, the charge's interaction with its copies makes the barrier too high by about 0.9 eV divided by the static permittivity, which wasn't calculated.", "In the potential, and before any correction for the cell's size, the limiting hop has a resting place on the way, 0.39 eV below the saddle.", "On the potential's vacancy and saddle, r²SCAN found forces of 0.94 eV/Å (rms). Relaxing them in r²SCAN moved atoms by up to 0.39 Å. That took 4 steps for the vacancy and 3 steps for the saddle.", "Of 2 candidate hops, the potential has a finished band for 1. Those with no finished band include one of 3.08 Å along a, whose roughly relaxed middle lies at 3.09 eV.", "The limiting hop has another hump, at 0.78 eV in the potential, which DFT didn't calculate, so the barrier may be higher.", "The potential's own barrier has no value, since the top of a hop that may decide the barrier changes from 0.92 to 0.65 eV between supercells of 88 and 264 atoms. Taken as they stand, its energies give 0.92 eV in this supercell."]}, "run_times": {"this_property": ["The learned potential PET-MAD, relaxations and nudged elastic bands for a vacancy's hops, then single points of the smaller cell in PET-OMat (87 atoms, at least 1 path, minima and saddles relaxed again with 263 atoms): 12 min on 16 vCPUs (AMD EPYC).", "The learned potential PET-MAD, finite-difference Hessian to precondition DFT's steps, 2 runs (87 atoms): 1.8 to 1.9 min each on 4 vCPUs (AMD EPYC).", "r²SCAN single point, 10 runs (87 atoms, 1 k-point, charged cell): 20 to 28 s each on 4 vCPUs (AMD EPYC), summing to 4.1 min.", "Together these used 3.6 vCPU-hours."]}}